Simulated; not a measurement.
{"formula": "BeTe", "space_group": "F-43m", "property": "spin–orbit splittings at the band edges", "method": {"name": "r²SCAN with spin–orbit coupling", "program": "dft", "known_error": "In our tests on 11 semiconductors with no atom heavier than tellurium, r²SCAN's split-off energies were typically 5% under the measured ones (in Carrier and Wei, arXiv:cond-mat/0403409), while its gaps are usually too narrow, and its spin splittings have had only one test against measurement (Sakano et al., arXiv:1205.3005)."}, "notes": ["The bands, and so the gap, were made self-consistent with spin–orbit coupling, with no atom moved.", "The remaining notes are on the crystal's structure and ground state.", "The gap in r²SCAN is typically 20 to 30% too narrow, by our tests.", "With spin–orbit coupling a gap in r²SCAN is usually too narrow, so it needn't be nearer the real one than the gap without."], "values": {"r²SCAN_gap_without_the_coupling_eV": 2.37, "r²SCAN_gap_with_the_coupling_eV": 2.09, "valence_top_at": "Γ", "conduction_bottom_at": "X", "valence_split_off_energy_eV": 0.93, "valence_spin_splitting_meV": 0, "conduction_spin_splitting_meV": 0, "conduction_spin_splitting_coefficient_α_eV_Å": "under 0.05"}, "measured": ["The measured band gap is about 2.7 eV, an indirect gap, at about 300 K, on a bulk sample, taken here to be of the form with space group F-43m (quoted by Woods-Robinson et al., arXiv:1910.08153, 2019).", "A measured gap includes the effects of vibrations and of spin–orbit coupling, which usually narrow it, and an optical one is lower again by the exciton's binding. Where the gap is indirect, a value that isn't said to be direct or indirect may be the lowest direct gap.", "Measured: band gap 2.8 eV.", "Measured: band gap 2.8 eV (indirect).", "Measured: band gap 2.8 eV (zinc blende, 300 K, indirect, optical reflection)."], "structure": {"cell": {"a": 5.658}, "sites": [["Be", "4a", 0, 0, 0], ["Te", "4c", 0.25, 0.25, 0.25]], "relaxed_in": "r²SCAN", "starting_structure": "a calculated one from the Materials Project"}, "ground_state": {"method": "r²SCAN", "program": "dft", "energy_above_hull_meV_per_atom": 0, "magnetic_order": "none"}, "notes_on_the_results": {"notes": ["Without the coupling, the valence edge at Γ is a threefold level. With it, the edge there is fourfold, counting spins, and a twofold level lies 928 meV lower, which is the split-off energy.", "Without the coupling, the conduction edge isn't a threefold level that lies clear of the other bands, so it gets no split-off energy.", "Spins at the valence edge: the band's two branches lie within 1 meV of each other. At Γ the level is fourfold, or nearly, so no one Rashba coefficient describes it.", "Spins at the conduction edge: the band's two branches lie within 1 meV of each other. Near X they have no splitting that is linear in k, or one with a coefficient under 0.05 eV Å."]}, "run_times": {"this_property": ["r²SCAN+SOC single point with band energies (2 atoms, 6×6×6 k-mesh, with a search for the band edges): 6 s on 4 vCPUs (Intel Xeon)."]}}